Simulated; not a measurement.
{"title": "MeOH replacing F on (*Si)₂(*SiF)SiF, on Si(100)-(2×1), with one F on each dimer atom", "sort": "exchange of an end group", "process": "chemical etching, by neutral molecules or atoms in a vacuum, with no ions, light or solvent", "equation": "(*Si)₂(*SiF)SiF + MeOH(g) → (*Si)₂(*SiF)Si(OCH₃) + HF(g)", "notation": "A star marks an atom that is bound to the rest of the solid, a dot a dangling bond, and (g) one molecule or atom in the gas.", "surface": "Si(100)-(2×1), with one F on each dimer atom.", "molecules": ["MeOH, methanol"], "series": [{"series": "A molecule breaks one of a surface atom's bonds (the proton's relay: none; the surface: Si(100)-(2×1), with one F on each dimer atom; the site: 1; the bond: to F; the atom's end groups: F; the atom's bonds to the solid: 3)", "what_changes": "the etchant", "here": "MeOH"}, {"series": "A molecule breaks one of a surface atom's bonds (the etchant: MeOH; the proton's relay: none; the atom's end groups: F; the atom's bonds to the solid: 3; the kind of bond: an end group's)", "what_changes": "the surface and its site", "here": "Si(100)-(2×1), with one F on each dimer atom; site 1; (*Si)₂(*SiF)SiF; bond to F"}, {"series": "A molecule breaks one of a surface atom's bonds (the etchant: MeOH; the proton's relay: none; the surface: Si(100)-(2×1), with one X on each dimer atom; the site: 1; the bond: to X; the atom's end groups: X; the atom's bonds to the solid: 3)", "what_changes": "the halogen X", "here": "F"}], "method": {"slab": "The slab was cut from the bulk crystal, with 7 atomic layers and an H-capped back. The lowest 2 layers and their H are held. For this record DFT relaxed all but the 32 held atoms of the slab's 80 (Si₅₆H₁₆F₈), in a periodic cell of 10.87 by 10.87 Å at 90° (1.18 nm²) that is 27.5 Å high. The cell's sides and the held atoms' places were set beforehand, with our DFT code, another plane-wave PAW code.", "dft": "Plane-wave PAW DFT in VASP 6.6.1, with a cutoff of 500 eV, a 2×2 mesh of k-points shifted from Γ by 0.5 and 0.5 of a step, Gaussian smearing of 0.01 eV and a dipole correction. Each gas is one molecule in a box, at the same cutoff. The PAW datasets are VASP's C_GW_new, F_GW_new, H_GW, O_GW_new and Si, whose projectors are applied in real space on slabs. Structures were converged on r²SCAN+rVV10's own forces, to 0.03 eV/Å unless a doubt says otherwise, by our optimiser, in which a learned potential only chooses the next point. Each energy is then a single point from a fresh start, with its total moment held at a whole number. Where a closed shell on a slab had orbitals that polarise easily, or a narrow gap, a start with opposed moments was tried too, and a triplet if that won, if the gap was narrow or, in r²SCAN+rVV10, if one atom had filled and empty levels close together. A molecule with a small gap was tried at other total moments. Other methods began from r²SCAN+rVV10's moments, and on a slab kept an open shell's total. The lowest state is given, and that search can miss a lower one. The values in HSE06-D3(BJ), rev-vdW-DF2 and RPBE are such single points on r²SCAN+rVV10's structures, and not those methods' own minima or saddles. RPBE has no dispersion term, so can put a state that dispersion binds, as it does a large adsorbed molecule, far too high. Short launches in RPBE start each run, seed its spins, and print the charges of r²SCAN+rVV10's orbitals, which they then hold still. Their energies and forces, of which VASP can warn, aren't used. HSE06's exact exchange is on VASP's coarser grid (PRECFOCK = Fast), which by an estimate puts about 1% of such cases off by 0.02 to 0.05 eV, or over 10% of a small value.", "search": "Paths were searched with the potential PET-MAD (PET-MAD-S 1.6, learned from r²SCAN without spin), with D3(BJ) added. From 1 choice of reacting atoms it relaxed 112 poses with the bonds half made, tried to climb from 16 of them to saddles, and drove the bonds from 10 other starts, and found 25 paths, repeats included. 4 of the lowest paths were then tried in DFT. The record gives one that runs downhill from the gas if there is one, and otherwise the lowest, preferring those without side reactions. Each saddle has a negative curvature in DFT, and was followed down on both sides. A lower path, or another reaction altogether, may exist. Any barrier between the gas and the path's start wasn't searched for in DFT. Beside those counts, a second search from 37 new starts, with another learned potential, offered DFT one further path. The path that is given came from it. The lowest product was also sought by a second search, from new starts.", "clusters": "A value “on a cluster” is the slab's in HSE06-D3(BJ), plus the named method's less HSE06-D3(BJ)'s on CH13FOSi4, which is cut from each structure around the reacting atoms, with H on its 9 cut bonds. A gas is its own cluster. Those runs are PySCF's, all-electron and scalar-relativistic (X2C), with density fitting and no counterpoise correction. The functionals are in x2c-TZVPPall with added diffuse functions, and the VV10 and rVV10 terms are evaluated on densities that were converged without them. CCSD(T) is on restricted Hartree–Fock orbitals in x2c-TZVPPall, with a frozen core, and without the empty natural orbitals that MP2 and HSE06 hardly fill. MP2 adds those orbitals and the step to x2c-QZVPPall with diffuse functions, without extrapolating. Whatever the cluster leaves out, such as most of a molecule's binding by dispersion, stays the hybrid's. As a test of the cut, the change from r²SCAN+rVV10 to HSE06-D3(BJ) in the barrier differs by 0.04 eV between cluster and slab, or 4% of that value. In six steps of deposition, ωB97M-V's values on a cluster lay a mean 0.07 eV (6%) from its values on the whole slab in our DFT code, mostly binding more, and 0.19 eV (25%) for one adsorption.", "zero_point_terms": "They are harmonic, from the vibrations of 11 atoms at and around the reacting bonds, with all the others held. DFT's are from central differences of 0.03 Å, which soften the turning of an X–H, so that a free H₂'s or HF's reads up to about 200i cm⁻¹. "}, "known_errors": ["Where 17 saddles from the same search were set against experiments, mostly for small molecules on silicon and metals, r²SCAN+rVV10's energy from the gas was off by 0.38 eV on average (70% of their mean size), and too low in 16. Against seven measured activation energies of eliminations from silanes, halodisilanes and germanes in the gas, r²SCAN+rVV10 with zero-point terms was off by 0.18 eV on average (8%), and missed our mark on the changes between like reactions (0.28 eV off, or about 100% of their mean size). On those molecules ωB97M-V (7%) and CCSD(T) (5%) met our marks. The highest step of one atom's removal didn't predict the measured activation energies of eight whole etches of Si and SiO₂, and missed our mark. Three of those, all by halogens or their atoms, had a stage for which no path to a stable product was found, and the other five were off by 0.8 eV on average (about 80%). These checks, and any counts of repeated searches, are from calculations in our DFT code, another code. The quickest 26 of 28 steps that were searched afresh in both codes had the same sort of outcome, though in one a search found only a part of the path. Their r²SCAN+rVV10 barriers and other energies differed by a mean 0.018 eV (under 2%), and by at most 0.05 eV but for two reaction energies (0.13 and 0.28 eV), whose searches probably found different products. The other 2 weren't compared.", "In a random 44 steps with a whole barrier, a harder search from another seed moved that by a mean 0.04 eV (3%), and lowered no highest saddle by over 0.05 eV, but in two it found only a barrier 0.3 or 0.5 eV (5 or 48%) higher. Of eight with a partial or stray path, it lowered one by 1.05 eV (75% of those barriers' mean). Of 11 with no barrier, it gave a saddle in one. ", "Energies are electronic ones, extrapolated to no smearing, with no zero-point, thermal or entropy terms and no spin–orbit coupling. They hold for this slab and coverage, and the slab's size wasn't varied for this case."], "reacting_bonds": {"mechanism_searched": "The reacting Si atom gains OCH₃, and the F atom from which it parts gains H.", "site_and_mechanism": "directly", "bonds_to_form": ["Si49–O82", "F73–H86"], "bonds_to_break": ["O82–H86", "Si49–F73"]}, "outcome": "One saddle was found on the path.", "values": [{"quantity": "barrier", "definition": "The energy of the saddle less that of the path's start.", "eV": {"r²SCAN+rVV10": 0.86, "CCSD(T) on a cluster": 0.96, "HSE06-D3(BJ)": 0.85, "rev-vdW-DF2": 0.71, "RPBE": 0.9, "ωB97M-V on a cluster": 0.87}, "agreement": "The slab's 3 methods with dispersion span 0.15 eV, or 17% of r²SCAN+rVV10's value.", "zero_point_term_to_add_eV": {"r²SCAN+rVV10": -0.05}}, {"quantity": "saddle's energy from the gas", "definition": "The energy of the saddle less that of the reactants apart. It's negative where the saddle lies below the gas's level.", "eV": {"r²SCAN+rVV10": 0.27, "CCSD(T) on a cluster": 0.47, "HSE06-D3(BJ)": 0.38, "rev-vdW-DF2": 0.2, "RPBE": 0.98, "ωB97M-V on a cluster": 0.35}, "agreement": "The slab's 3 methods with dispersion agree on the sign, and span 0.18 eV, or 67% of r²SCAN+rVV10's value. RPBE, without dispersion, has the same sign as r²SCAN+rVV10.", "zero_point_term_to_add_eV": {"r²SCAN+rVV10": 0.01}}, {"quantity": "reverse barrier", "definition": "The energy of the saddle less that of the path's end.", "eV": {"r²SCAN+rVV10": 0.73, "CCSD(T) on a cluster": 0.85, "HSE06-D3(BJ)": 0.78, "rev-vdW-DF2": 0.64, "RPBE": 0.77, "ωB97M-V on a cluster": 0.73}, "agreement": "The slab's 3 methods with dispersion span 0.14 eV, or 19% of r²SCAN+rVV10's value.", "zero_point_term_to_add_eV": {"r²SCAN+rVV10": -0.01}}, {"quantity": "largest rise", "definition": "Each method's own largest rise from one state to a later one, between the reactants and the products, among the states that it calculated. In r²SCAN+rVV10 it's from the path's start to the saddle.", "eV": {"r²SCAN+rVV10": 0.86, "CCSD(T) on a cluster": 0.96, "HSE06-D3(BJ)": 0.85, "rev-vdW-DF2": 0.71, "RPBE": 0.98, "ωB97M-V on a cluster": 0.87}, "agreement": "The slab's 3 methods with dispersion span 0.15 eV, or 17% of r²SCAN+rVV10's value.", "zero_point_term_to_add_eV": {"r²SCAN+rVV10": -0.05}}, {"quantity": "adsorption energy", "definition": "The energy of the path's start less that of the reactants apart. It's negative where the gas binds, before it reacts. Only places near the reacting sites were searched.", "eV": {"r²SCAN+rVV10": -0.59, "CCSD(T) on a cluster": -0.49, "HSE06-D3(BJ)": -0.47, "rev-vdW-DF2": -0.51, "RPBE": 0.07, "ωB97M-V on a cluster": -0.52}, "agreement": "The slab's 3 methods with dispersion agree on the sign, and span 0.12 eV, or 20% of r²SCAN+rVV10's value. RPBE, without dispersion, has the opposite sign to r²SCAN+rVV10.", "zero_point_term_to_add_eV": {"r²SCAN+rVV10": 0.05}}, {"quantity": "reaction energy", "definition": "The energy of the products apart less that of the reactants apart. It's negative where the step releases energy. The surface after was relaxed from this path's end, and may not be in its lowest form.", "eV": {"r²SCAN+rVV10": 0.14, "CCSD(T) on a cluster": 0.09, "HSE06-D3(BJ)": 0.1, "rev-vdW-DF2": 0.1, "RPBE": 0.34, "ωB97M-V on a cluster": 0.12}, "agreement": "The slab's 3 methods with dispersion agree on the sign, and span 0.04 eV, or 29% of r²SCAN+rVV10's value. RPBE, without dispersion, has the same sign as r²SCAN+rVV10.", "zero_point_term_to_add_eV": {"r²SCAN+rVV10": -0.06}}, {"quantity": "reaction energy before anything leaves", "definition": "The energy of the path's end less that of the reactants apart.", "eV": {"r²SCAN+rVV10": -0.46, "CCSD(T) on a cluster": -0.38, "HSE06-D3(BJ)": -0.4, "rev-vdW-DF2": -0.44, "RPBE": 0.21, "ωB97M-V on a cluster": -0.38}, "agreement": "The slab's 3 methods with dispersion agree on the sign, and span 0.06 eV, or 13% of r²SCAN+rVV10's value. RPBE, without dispersion, has the opposite sign to r²SCAN+rVV10.", "zero_point_term_to_add_eV": {"r²SCAN+rVV10": 0.02}}, {"quantity": "desorption energy of what leaves", "definition": "The energy of the products apart less that of the path's end. It includes the surface's relaxation afterwards, and no barrier to it was searched for.", "eV": {"r²SCAN+rVV10": 0.6, "CCSD(T) on a cluster": 0.47, "HSE06-D3(BJ)": 0.5, "rev-vdW-DF2": 0.54, "RPBE": 0.13, "ωB97M-V on a cluster": 0.51}, "agreement": "The slab's 3 methods with dispersion agree on the sign, and span 0.10 eV, or 17% of r²SCAN+rVV10's value. RPBE, without dispersion, has the same sign as r²SCAN+rVV10.", "zero_point_term_to_add_eV": {"r²SCAN+rVV10": -0.08}}], "rate_constants": {"about": "log₁₀ of rates in s⁻¹ over one saddle at one site, by harmonic transition-state theory. Each takes its method's energies, and r²SCAN+rVV10's quantum vibrations of the atoms that the zero-point terms cover, with those under 50 cm⁻¹ raised to that. The spread is that of the methods with dispersion. It isn't the whole error, since tunnelling, other paths, anharmonic motion and the other atoms' entropy are left out. None is given where a barrier is too low for the theory, or from a molecule that the method binds by under 3kT. They haven't been checked against measurements, and aren't rates of growth or etching.", "tables": [{"of": "From the gas over the saddle. It's for a free site and an ideal gas at 1 Torr, and holds while adsorbed molecules mostly desorb again. None is given where they would mostly fill the site.", "rates": [{"celsius": 25, "log10_per_second": {"r²SCAN+rVV10": -3.4, "CCSD(T) on a cluster": -6.8, "HSE06-D3(BJ)": -5.2, "rev-vdW-DF2": -2.2, "RPBE": -15.4, "ωB97M-V on a cluster": -4.9}, "spread_in_decades": 4.6}, {"celsius": 250, "log10_per_second": {"r²SCAN+rVV10": -1.3, "CCSD(T) on a cluster": -3.2, "HSE06-D3(BJ)": -2.3, "rev-vdW-DF2": -0.6, "RPBE": -8.2, "ωB97M-V on a cluster": -2.1}, "spread_in_decades": 2.6}, {"celsius": 600, "log10_per_second": {"r²SCAN+rVV10": 0.0, "CCSD(T) on a cluster": -1.2, "HSE06-D3(BJ)": -0.7, "rev-vdW-DF2": 0.4, "RPBE": -4.1, "ωB97M-V on a cluster": -0.5}, "spread_in_decades": 1.6}]}, {"of": "From the path's start over the saddle. The molecule can desorb instead, so this doesn't rank gases by how readily they react.", "rates": [{"celsius": 25, "log10_per_second": {"r²SCAN+rVV10": -1.4, "CCSD(T) on a cluster": -3.1, "HSE06-D3(BJ)": -1.2, "rev-vdW-DF2": 1.2, "RPBE": null, "ωB97M-V on a cluster": -1.5}, "spread_in_decades": 4.3}, {"celsius": 250, "log10_per_second": {"r²SCAN+rVV10": 4.5, "CCSD(T) on a cluster": 3.5, "HSE06-D3(BJ)": 4.6, "rev-vdW-DF2": 6.0, "RPBE": null, "ωB97M-V on a cluster": 4.4}, "spread_in_decades": 2.5}, {"celsius": 600, "log10_per_second": {"r²SCAN+rVV10": 7.6, "CCSD(T) on a cluster": 7.0, "HSE06-D3(BJ)": 7.6, "rev-vdW-DF2": 8.5, "RPBE": null, "ωB97M-V on a cluster": 7.5}, "spread_in_decades": 1.5}]}, {"of": "Backwards from the path's end over the saddle. The molecule can desorb instead, so this doesn't rank gases by how readily they react.", "rates": [{"celsius": 25, "log10_per_second": {"r²SCAN+rVV10": 0.2, "CCSD(T) on a cluster": -1.9, "HSE06-D3(BJ)": -0.6, "rev-vdW-DF2": 1.7, "RPBE": null, "ωB97M-V on a cluster": 0.1}, "spread_in_decades": 3.6}, {"celsius": 250, "log10_per_second": {"r²SCAN+rVV10": 5.4, "CCSD(T) on a cluster": 4.2, "HSE06-D3(BJ)": 4.9, "rev-vdW-DF2": 6.2, "RPBE": null, "ωB97M-V on a cluster": 5.3}, "spread_in_decades": 2.0}, {"celsius": 600, "log10_per_second": {"r²SCAN+rVV10": 8.1, "CCSD(T) on a cluster": 7.4, "HSE06-D3(BJ)": 7.8, "rev-vdW-DF2": 8.6, "RPBE": null, "ωB97M-V on a cluster": 8.1}, "spread_in_decades": 1.2}]}]}, "notes": ["A separate search over sites and conformers found no product of this equation alone that lies more than 0.05 eV below this path's."], "states": {"about": "All of these are r²SCAN+rVV10's, unless a key names another method. An atom's number is its place in the cell, and a bonded neighbour is any atom within about 1.3 times the sum of the covalent radii, which at a saddle can be a mere contact. Energies count from the surface before the step, with any arriving gas far away. An imaginary wavenumber is from DFT's curvature along a direction that the optimiser's model gave, so its size is roughly a lower limit. Stiff vibrations are the harmonic ones above 1300 cm⁻¹, of the atoms around the reacting bonds alone. A slab's gap and edges are those of the whole thin slab at its k-points, surface states and underside included, so they aren't the material's own. Those points omit Γ, so they can overstate even the slab's gap, and serve only to compare states. Where a molecule has no bound empty level, its LUMO is a state of its box. The dipole is the whole cell's, and is positive where its positive end is on top. Bader's charges are left out where their basins were doubtful, and on a slab with covalent bonds between like atoms, where their signs can mislead. Hirshfeld's are on another scale, and are usually several times smaller. ", "in_order": [{"state": "the surface before the step", "is": "a minimum", "lengths_Å": {"Si49–F73": 1.6}, "bonded_neighbours_Å": {"Si49": "F73 1.60, Si41 2.35, Si48 2.35, Si52 2.42", "F73": "Si49 1.60"}, "hirshfeld_charges_e": {"Si49": 0.19, "F73": -0.18}, "gap_eV": {"r²SCAN+rVV10": 1.43, "HSE06-D3(BJ)": 1.88}, "band_edges_from_the_vacuum_eV": {"r²SCAN+rVV10": {"highest_filled": -6.77, "lowest_empty": -5.34}, "HSE06-D3(BJ)": {"highest_filled": -7.13, "lowest_empty": -5.25}}, "dipole_e_Å": -1.02}, {"state": "the arriving gas", "is": "a molecule of CH₄O", "lengths_Å": {"O82–H86": 0.96}, "stiff_vibrations_per_cm": [1369, 1464, 1487, 1501, 2985, 3039, 3116, 3801], "bonded_neighbours_Å": {"O82": "H86 0.96, C81 1.42", "H86": "O82 0.96"}, "hirshfeld_charges_e": {"O82": -0.24, "H86": 0.16}, "homo_lumo_gap_eV": {"r²SCAN+rVV10": 6.37, "HSE06-D3(BJ)": 7.04}}, {"state": "the path's start", "is": "a minimum", "energy_eV": -0.59, "lengths_Å": {"Si49–O82": 3.08, "F73–H86": 2.32, "O82–H86": 0.96, "Si49–F73": 1.61}, "stiff_vibrations_per_cm": [1390, 1462, 1479, 1492, 3018, 3091, 3156, 3750], "bonded_neighbours_Å": {"Si49": "F73 1.61, Si41 2.35, Si48 2.36, Si52 2.42", "F73": "Si49 1.61", "O82": "H86 0.96, C81 1.44", "H86": "O82 0.96"}, "hirshfeld_charges_e": {"Si49": 0.19, "F73": -0.18, "O82": -0.18, "H86": 0.14}, "gap_eV": {"r²SCAN+rVV10": 1.44, "HSE06-D3(BJ)": 1.89}, "dipole_e_Å": -0.55}, {"state": "the saddle", "is": "a saddle", "energy_eV": 0.27, "lengths_Å": {"Si49–O82": 1.8, "F73–H86": 1.41, "O82–H86": 1.05, "Si49–F73": 2.13}, "angles_deg": {"H86–O82–Si49": 90, "F73–Si49–O82": 69, "O82–H86–F73": 132, "Si49–F73–H86": 69}, "imaginary_wavenumber_per_cm": 288, "stiff_vibrations_per_cm": [1464, 1487, 1492, 2544, 3061, 3163, 3178], "bonded_neighbours_Å": {"Si49": "O82 1.80, F73 2.13, Si41 2.33, Si48 2.33, Si52 2.48", "F73": "Si49 2.13", "O82": "H86 1.05, C81 1.46, Si49 1.80", "H86": "O82 1.05"}, "hirshfeld_charges_e": {"Si49": 0.17, "F73": -0.25, "O82": -0.1, "H86": 0.14}, "gap_eV": {"r²SCAN+rVV10": 1.42, "HSE06-D3(BJ)": 1.88}, "dipole_e_Å": -0.33}, {"state": "the path's end", "is": "a minimum", "energy_eV": -0.46, "lengths_Å": {"Si49–O82": 1.67, "F73–H86": 0.96, "O82–H86": 1.6, "Si49–F73": 3.33}, "stiff_vibrations_per_cm": [1470, 1481, 1488, 3024, 3109, 3139, 3227], "bonded_neighbours_Å": {"Si49": "O82 1.67, Si41 2.34, Si48 2.36, Si52 2.42", "F73": "H86 0.96", "O82": "C81 1.44, Si49 1.67", "H86": "F73 0.96"}, "hirshfeld_charges_e": {"Si49": 0.17, "F73": -0.19, "O82": -0.18, "H86": 0.13}, "gap_eV": {"r²SCAN+rVV10": 1.43, "HSE06-D3(BJ)": 1.89}, "dipole_e_Å": -0.59}, {"state": "the surface after the step", "is": "a minimum", "lengths_Å": {"Si49–O82": 1.64}, "stiff_vibrations_per_cm": [1469, 1475, 1491, 3005, 3087, 3126], "bonded_neighbours_Å": {"Si49": "O82 1.64, Si41 2.35, Si48 2.37, Si52 2.43", "O82": "C81 1.43, Si49 1.64"}, "hirshfeld_charges_e": {"Si49": 0.17, "O82": -0.22}, "gap_eV": {"r²SCAN+rVV10": 1.43, "HSE06-D3(BJ)": 1.88}, "band_edges_from_the_vacuum_eV": {"r²SCAN+rVV10": {"highest_filled": -6.26, "lowest_empty": -4.83}, "HSE06-D3(BJ)": {"highest_filled": -6.63, "lowest_empty": -4.75}}, "dipole_e_Å": -0.69}, {"state": "the leaving gas", "is": "a molecule of HF", "lengths_Å": {"F73–H86": 0.92}, "stiff_vibrations_per_cm": [4055], "bonded_neighbours_Å": {"F73": "H86 0.92", "H86": "F73 0.92"}, "hirshfeld_charges_e": {"F73": -0.22, "H86": 0.22}, "homo_lumo_gap_eV": {"r²SCAN+rVV10": 9.72, "HSE06-D3(BJ)": 10.73}}]}, "structures": {"about": "Positions in Å of the reacting groups and the atoms that hold them, with the vacuum along +z. The minima and saddles are r²SCAN+rVV10's. The slab is periodic in its plane, so two bonded atoms may be printed a cell apart.", "the path's start": "Si41 4.13 6.75 13.71; Si48 1.43 4.01 13.74; Si49 3.24 4.95 14.92; Si52 4.95 3.24 14.95; F73 2.81 5.41 16.41; C81 3.32 2.09 18.13; O82 2.80 2.64 16.91; H83 4.05 1.33 17.86; H84 3.82 2.87 18.72; H85 2.52 1.63 18.72; H86 2.16 3.32 17.16", "the saddle": "Si41 4.16 6.75 13.68; Si48 1.39 4.00 13.69; Si49 3.10 5.05 14.88; Si52 4.86 3.30 14.92; F73 1.64 6.55 15.27; C81 2.67 4.35 17.68; O82 2.94 5.35 16.65; H83 3.46 3.61 17.62; H84 2.70 4.87 18.63; H85 1.69 3.90 17.50; H86 2.18 6.05 16.47", "the path's end": "Si41 4.15 6.74 13.69; Si48 1.41 4.03 13.73; Si49 3.23 4.96 14.91; Si52 4.92 3.23 14.92; F73 2.63 8.06 15.98; C81 2.41 4.79 17.53; O82 2.91 5.58 16.43; H83 3.02 3.89 17.65; H84 2.48 5.40 18.42; H85 1.37 4.51 17.34; H86 2.70 7.16 16.32"}, "run_times": ["search for the step's paths with the learned potential PET-MAD and D3(BJ) (86 atoms): 1,468 s on 16 vCPUs (Intel Xeon).", "starts for a second search with the learned potential PET-MAD and D3(BJ) (86 atoms): 259 s on 8 vCPUs (Intel Xeon).", "searches for saddles and their ends with a learned potential, and not DFT (86 atoms): 26 s on one shared H100.", "single points on a second search's paths with the learned potential PET-MAD and D3(BJ) (86 atoms): 61 s on 4 vCPUs (AMD EPYC).", "search for the lowest product with the learned potential PET-MAD and D3(BJ) (86 atoms): 189 s on 16 vCPUs (Intel Xeon).", "first guesses at the step's saddles with the learned potential PET-MAD and D3(BJ) (86 atoms): 296 s on 16 vCPUs (AMD EPYC).", "relaxations with a learned potential, and not DFT (84 atoms): 29 s on one shared H100.", "checks of the proposed structures with the learned potential PET-MAD and D3(BJ) (86 atoms): 36 s on 8 vCPUs (AMD EPYC).", "single points of a molecule or a capped cluster in HSE06-D3(BJ), ωB97M-V, r²SCAN+rVV10, in a triple-zeta basis, in PySCF, 7 runs (2 to 20 atoms): 10 to 218 s each on 8 vCPUs (AMD EPYC).", "CCSD(T) of a molecule or a capped cluster in a triple-zeta basis, with MP2 in a quadruple-zeta one, in PySCF, 4 runs (2 to 18 atoms): 7 to 302 s each on 8 vCPUs (AMD EPYC).", "CCSD(T) of a molecule or a capped cluster in a triple-zeta basis, with MP2 in a quadruple-zeta one, in PySCF, 3 runs (20 atoms): 398 to 674 s each on 16 vCPUs (AMD EPYC)."]}